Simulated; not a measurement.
{"series": "on bare cubic TaN(100), distorted: HY dissociates at a bond to H", "what_changes": "the molecule HY", "about": "These values are gathered from the members' own records, and the series may have further members that aren't given here. A pair of members is compared in the methods that have both. The methods disagree on it if two put it in opposite orders, each by more than any stated margin, and it's otherwise too close to tell if one is within that margin. Signs are counted likewise. A percentage is null where the mean size is within the margin. Agreement between methods doesn't show that they're right.", "quantities": [{"quantity": "the barrier from the lowest earlier minimum on the surface to the saddle, in eV", "methods_and_checks": ["Plane-wave PAW DFT on slabs in the DFT code, with no zero-point terms. A learned potential proposed the structures, r²SCAN+rVV10 converged them, and any other method is a single point on those. This sort of step missed our check against measurements. Against 10 barriers from the gas to the dissociation of H₂, CH₄ and NH₃ on elemental metals, derived from experiments, r²SCAN+rVV10 was off by 0.34 eV on average (55% of their mean size), and too low in 9. Of 24 differences over 0.3 eV between those cases, r²SCAN+rVV10 had the right sign in 24, and was off by 0.26 eV (35%) on average. Most of the references are for a rigid face, where ours relaxes. That of H₂ on Ru is on the way in from the gas, where ours is a later saddle. No precursor was checked. RPBE has no dispersion term, so can put a state that dispersion binds, as it does a large adsorbed molecule, far too high. The methods' agreement is therefore also counted without it."], "members": [{"member": "H₂", "note": "Its own record lists a doubt.", "r²SCAN+rVV10": 0.32, "rev-vdW-DF2": 0.38, "RPBE": 0.38}, {"member": "H₂O", "note": "Its own record lists a doubt. The program warned of one of its states in rev-vdW-DF2 and RPBE.", "r²SCAN+rVV10": 0.29, "rev-vdW-DF2": 0.27, "RPBE": 0.24}, {"member": "H₂S", "note": "No path was found."}, {"member": "MeOH", "note": "Its own record lists a doubt. The program warned of one of its states in rev-vdW-DF2 and RPBE.", "r²SCAN+rVV10": 0.24, "rev-vdW-DF2": 0.25, "RPBE": 0.23}, {"member": "NH₃", "note": "No path was found."}, {"member": "N₂H₄", "note": "No path was found."}], "agreement": {"margin": 0.03, "all methods but RPBE": {"on_each_member's_sign": {"agree": 3, "disagree": 0}, "on_each_pair's_order": {"agree": 1, "disagree": 0, "too_close_to_tell": 2}}, "all methods": {"on_each_member's_sign": {"agree": 3, "disagree": 0}, "on_each_pair's_order": {"agree": 1, "disagree": 0, "too_close_to_tell": 2}}, "rev-vdW-DF2 against r²SCAN+rVV10": {"on_each_member's_sign": {"agree": 3, "disagree": 0}, "on_each_pair's_order": {"agree": 1, "disagree": 0, "too_close_to_tell": 2}, "mean_difference": 0.0167, "mean_absolute_difference_as_percent_of_the_mean_size": 10.6, "mean_absolute_difference_in_changes_between_members_as_percent_of_their_mean_size": 100.0}, "RPBE against r²SCAN+rVV10": {"on_each_member's_sign": {"agree": 3, "disagree": 0}, "on_each_pair's_order": {"agree": 1, "disagree": 0, "too_close_to_tell": 2}, "mean_difference": 0.0, "mean_absolute_difference_as_percent_of_the_mean_size": 14.1, "mean_absolute_difference_in_changes_between_members_as_percent_of_their_mean_size": 137.5}}}, {"quantity": "the largest rise on the whole way from the reactants to the products, any desorption included, in eV", "methods_and_checks": ["Plane-wave PAW DFT on slabs in the DFT code, with no zero-point terms. A learned potential proposed the structures, r²SCAN+rVV10 converged them, and any other method is a single point on those. This sort of step missed our check against measurements. Against 10 barriers from the gas to the dissociation of H₂, CH₄ and NH₃ on elemental metals, derived from experiments, r²SCAN+rVV10 was off by 0.34 eV on average (55% of their mean size), and too low in 9. Of 24 differences over 0.3 eV between those cases, r²SCAN+rVV10 had the right sign in 24, and was off by 0.26 eV (35%) on average. Most of the references are for a rigid face, where ours relaxes. That of H₂ on Ru is on the way in from the gas, where ours is a later saddle. No precursor was checked. RPBE has no dispersion term, so can put a state that dispersion binds, as it does a large adsorbed molecule, far too high. The methods' agreement is therefore also counted without it."], "members": [{"member": "H₂", "note": "Its own record lists a doubt.", "r²SCAN+rVV10": 0.32, "rev-vdW-DF2": 0.38, "RPBE": 0.55}, {"member": "H₂O", "note": "Its own record lists a doubt. The program warned of one of its states in rev-vdW-DF2 and RPBE.", "r²SCAN+rVV10": 0.29, "rev-vdW-DF2": 0.27, "RPBE": 0.24}, {"member": "H₂S", "note": "No path was found."}, {"member": "MeOH", "note": "Its own record lists a doubt. The program warned of one of its states in rev-vdW-DF2 and RPBE.", "r²SCAN+rVV10": 0.24, "rev-vdW-DF2": 0.25, "RPBE": 0.23}, {"member": "NH₃", "note": "No path was found."}, {"member": "N₂H₄", "note": "No path was found."}], "agreement": {"margin": 0.03, "all methods but RPBE": {"on_each_member's_sign": {"agree": 3, "disagree": 0}, "on_each_pair's_order": {"agree": 1, "disagree": 0, "too_close_to_tell": 2}}, "all methods": {"on_each_member's_sign": {"agree": 3, "disagree": 0}, "on_each_pair's_order": {"agree": 1, "disagree": 0, "too_close_to_tell": 2}}, "rev-vdW-DF2 against r²SCAN+rVV10": {"on_each_member's_sign": {"agree": 3, "disagree": 0}, "on_each_pair's_order": {"agree": 1, "disagree": 0, "too_close_to_tell": 2}, "mean_difference": 0.0167, "mean_absolute_difference_as_percent_of_the_mean_size": 10.6, "mean_absolute_difference_in_changes_between_members_as_percent_of_their_mean_size": 100.0}, "RPBE against r²SCAN+rVV10": {"on_each_member's_sign": {"agree": 3, "disagree": 0}, "on_each_pair's_order": {"agree": 1, "disagree": 0, "too_close_to_tell": 2}, "mean_difference": 0.0567, "mean_absolute_difference_as_percent_of_the_mean_size": 34.1, "mean_absolute_difference_in_changes_between_members_as_percent_of_their_mean_size": 350.0}}}, {"quantity": "the saddle's energy from the gas, in eV", "methods_and_checks": ["Plane-wave PAW DFT on slabs in the DFT code, with no zero-point terms. A learned potential proposed the structures, r²SCAN+rVV10 converged them, and any other method is a single point on those. This sort of step missed our check against measurements. Against 10 barriers from the gas to the dissociation of H₂, CH₄ and NH₃ on elemental metals, derived from experiments, r²SCAN+rVV10 was off by 0.34 eV on average (55% of their mean size), and too low in 9. Of 24 differences over 0.3 eV between those cases, r²SCAN+rVV10 had the right sign in 24, and was off by 0.26 eV (35%) on average. Most of the references are for a rigid face, where ours relaxes. That of H₂ on Ru is on the way in from the gas, where ours is a later saddle. No precursor was checked. RPBE has no dispersion term, so can put a state that dispersion binds, as it does a large adsorbed molecule, far too high. The methods' agreement is therefore also counted without it."], "members": [{"member": "H₂", "note": "Its own record lists a doubt.", "r²SCAN+rVV10": 0.11, "rev-vdW-DF2": 0.28, "RPBE": 0.55}, {"member": "H₂O", "note": "Its own record lists a doubt. The program warned of one of its states in rev-vdW-DF2 and RPBE.", "r²SCAN+rVV10": -0.81, "rev-vdW-DF2": -0.66, "RPBE": -0.2}, {"member": "H₂S", "note": "No path was found."}, {"member": "MeOH", "note": "Its own record lists a doubt. The program warned of one of its states in rev-vdW-DF2 and RPBE.", "r²SCAN+rVV10": -1.03, "rev-vdW-DF2": -0.83, "RPBE": -0.17}, {"member": "NH₃", "note": "No path was found."}, {"member": "N₂H₄", "note": "No path was found."}], "agreement": {"margin": 0.03, "all methods but RPBE": {"on_each_member's_sign": {"agree": 3, "disagree": 0}, "on_each_pair's_order": {"agree": 3, "disagree": 0}}, "all methods": {"on_each_member's_sign": {"agree": 3, "disagree": 0}, "on_each_pair's_order": {"agree": 2, "disagree": 0, "too_close_to_tell": 1}}, "rev-vdW-DF2 against r²SCAN+rVV10": {"on_each_member's_sign": {"agree": 3, "disagree": 0}, "on_each_pair's_order": {"agree": 3, "disagree": 0}, "mean_difference": 0.173, "mean_absolute_difference_as_percent_of_the_mean_size": 26.7, "mean_absolute_difference_in_changes_between_members_as_percent_of_their_mean_size": 4.4}, "RPBE against r²SCAN+rVV10": {"on_each_member's_sign": {"agree": 3, "disagree": 0}, "on_each_pair's_order": {"agree": 2, "disagree": 0, "too_close_to_tell": 1}, "mean_difference": 0.637, "mean_absolute_difference_as_percent_of_the_mean_size": 97.9, "mean_absolute_difference_in_changes_between_members_as_percent_of_their_mean_size": 36.8}}}, {"quantity": "the adsorption energy, in eV", "methods_and_checks": ["Plane-wave PAW DFT on slabs in the DFT code, with no zero-point terms. A learned potential proposed the structures, r²SCAN+rVV10 converged them, and any other method is a single point on those. This sort of step missed our check against measurements. Against 10 barriers from the gas to the dissociation of H₂, CH₄ and NH₃ on elemental metals, derived from experiments, r²SCAN+rVV10 was off by 0.34 eV on average (55% of their mean size), and too low in 9. Of 24 differences over 0.3 eV between those cases, r²SCAN+rVV10 had the right sign in 24, and was off by 0.26 eV (35%) on average. Most of the references are for a rigid face, where ours relaxes. That of H₂ on Ru is on the way in from the gas, where ours is a later saddle. No precursor was checked. RPBE has no dispersion term, so can put a state that dispersion binds, as it does a large adsorbed molecule, far too high. The methods' agreement is therefore also counted without it."], "members": [{"member": "H₂", "note": "Its own record lists a doubt.", "r²SCAN+rVV10": -0.2, "rev-vdW-DF2": -0.1, "RPBE": 0.17}, {"member": "H₂O", "note": "Its own record lists a doubt. The program warned of one of its states in rev-vdW-DF2 and RPBE.", "r²SCAN+rVV10": -1.1, "rev-vdW-DF2": -0.93, "RPBE": -0.45}, {"member": "H₂S", "note": "Its own record lists a doubt. The program warned of one of its states in rev-vdW-DF2 and RPBE.", "r²SCAN+rVV10": -0.92, "rev-vdW-DF2": -0.84, "RPBE": -0.19}, {"member": "MeOH", "note": "Its own record lists a doubt. The program warned of one of its states in rev-vdW-DF2 and RPBE.", "r²SCAN+rVV10": -1.27, "rev-vdW-DF2": -1.08, "RPBE": -0.4}, {"member": "NH₃", "note": "Its own record lists a doubt. The program warned of one of its states in rev-vdW-DF2 and RPBE.", "r²SCAN+rVV10": -1.45, "rev-vdW-DF2": -1.35, "RPBE": -0.72}, {"member": "N₂H₄", "note": "Its own record lists a doubt. The program warned of one of its states in rev-vdW-DF2 and RPBE.", "r²SCAN+rVV10": -1.89, "rev-vdW-DF2": -1.77, "RPBE": -0.78}], "agreement": {"margin": 0.03, "all methods but RPBE": {"on_each_member's_sign": {"agree": 6, "disagree": 0}, "on_each_pair's_order": {"agree": 15, "disagree": 0}}, "all methods": {"on_each_member's_sign": {"agree": 5, "disagree": 1}, "on_each_pair's_order": {"agree": 14, "disagree": 1}}, "rev-vdW-DF2 against r²SCAN+rVV10": {"on_each_member's_sign": {"agree": 6, "disagree": 0}, "on_each_pair's_order": {"agree": 15, "disagree": 0}, "mean_difference": 0.127, "mean_absolute_difference_as_percent_of_the_mean_size": 11.1, "mean_absolute_difference_in_changes_between_members_as_percent_of_their_mean_size": 7.6}, "RPBE against r²SCAN+rVV10": {"on_each_member's_sign": {"agree": 5, "disagree": 1}, "on_each_pair's_order": {"agree": 14, "disagree": 1}, "mean_difference": 0.743, "mean_absolute_difference_as_percent_of_the_mean_size": 65.3, "mean_absolute_difference_in_changes_between_members_as_percent_of_their_mean_size": 42.7}}}, {"quantity": "the reaction energy, in eV", "methods_and_checks": ["Plane-wave PAW DFT on slabs in the DFT code, with no zero-point terms. A learned potential proposed the structures, r²SCAN+rVV10 converged them, and any other method is a single point on those. This sort of step missed our check against measurements. Against 10 barriers from the gas to the dissociation of H₂, CH₄ and NH₃ on elemental metals, derived from experiments, r²SCAN+rVV10 was off by 0.34 eV on average (55% of their mean size), and too low in 9. Of 24 differences over 0.3 eV between those cases, r²SCAN+rVV10 had the right sign in 24, and was off by 0.26 eV (35%) on average. Most of the references are for a rigid face, where ours relaxes. That of H₂ on Ru is on the way in from the gas, where ours is a later saddle. No precursor was checked. RPBE has no dispersion term, so can put a state that dispersion binds, as it does a large adsorbed molecule, far too high. The methods' agreement is therefore also counted without it."], "members": [{"member": "H₂", "note": "Its own record lists a doubt.", "r²SCAN+rVV10": -1.17, "rev-vdW-DF2": -0.91, "RPBE": -0.73}, {"member": "H₂O", "note": "Its own record lists a doubt. The program warned of one of its states in rev-vdW-DF2 and RPBE.", "r²SCAN+rVV10": -2.45, "rev-vdW-DF2": -2.03, "RPBE": -1.62}, {"member": "H₂S", "note": "Its own record lists a doubt. The program warned of one of its states in rev-vdW-DF2 and RPBE.", "r²SCAN+rVV10": -2.69, "rev-vdW-DF2": -2.36, "RPBE": -1.76}, {"member": "MeOH", "note": "Its own record lists a doubt. The program warned of one of its states in rev-vdW-DF2 and RPBE.", "r²SCAN+rVV10": -2.63, "rev-vdW-DF2": -2.29, "RPBE": -1.67}, {"member": "NH₃", "note": "Its own record lists a doubt. The program warned of one of its states in RPBE.", "r²SCAN+rVV10": -1.99, "rev-vdW-DF2": -1.69, "RPBE": -1.1}, {"member": "N₂H₄", "note": "Its own record lists a doubt. The program warned of one of its states in rev-vdW-DF2 and RPBE.", "r²SCAN+rVV10": -2.85, "rev-vdW-DF2": -2.53, "RPBE": -1.67}], "agreement": {"margin": 0.03, "all methods but RPBE": {"on_each_member's_sign": {"agree": 6, "disagree": 0}, "on_each_pair's_order": {"agree": 15, "disagree": 0}}, "all methods": {"on_each_member's_sign": {"agree": 6, "disagree": 0}, "on_each_pair's_order": {"agree": 13, "disagree": 1, "too_close_to_tell": 1}}, "rev-vdW-DF2 against r²SCAN+rVV10": {"on_each_member's_sign": {"agree": 6, "disagree": 0}, "on_each_pair's_order": {"agree": 15, "disagree": 0}, "mean_difference": 0.328, "mean_absolute_difference_as_percent_of_the_mean_size": 14.3, "mean_absolute_difference_in_changes_between_members_as_percent_of_their_mean_size": 8.7}, "RPBE against r²SCAN+rVV10": {"on_each_member's_sign": {"agree": 6, "disagree": 0}, "on_each_pair's_order": {"agree": 13, "disagree": 1, "too_close_to_tell": 1}, "mean_difference": 0.872, "mean_absolute_difference_as_percent_of_the_mean_size": 38.0, "mean_absolute_difference_in_changes_between_members_as_percent_of_their_mean_size": 38.7}}}]}